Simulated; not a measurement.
{"defect": "Sn in place of In", "place": "4.0 Å into the amorphous In₃GaZn₂O₈ from interface 2, amorphous In₃GaZn₂O₈ over amorphous HfO₂", "stack": "amorphous HfO₂ on amorphous In₃GaZn₂O₈", "series": ["Sn on the In site of amorphous In₃GaZn₂O₈ in a stack of amorphous HfO₂ on amorphous In₃GaZn₂O₈, by its depth at interface 2, amorphous In₃GaZn₂O₈ over amorphous HfO₂"], "model": "The clean cell has 260 atoms and is 11.0 × 11.0 Å in the plane. It repeats 14 Å of amorphous In₃GaZn₂O₈ and 12 Å of amorphous HfO₂, with no vacuum. The periodic stack has 14 Å of amorphous In₃GaZn₂O₈ and 12 Å of amorphous HfO₂, with two abrupt interfaces and no hydrogen. Both glasses were melted and quenched together, with walls to keep their cations from mixing, on the learned potential NEP89, and then annealed on the learned potential PET-MAD, while a restraint kept the layers from polarising along the normal. This one was chosen from 8 that r²SCAN relaxed, by their energies, gaps, built-in fields and odd coordinations. It was quenched as InGaZnO₄, and In then replaced half of the Ga, evenly in depth and on the sites with more neighbours. r²SCAN aged it by keeping whichever of 812 local disturbances lowered it, and relaxed its atoms and its period at a fixed area. The glass rearranged on that replacement, with atoms moving by up to 2.3 Å, so a site may have other neighbours than in the InGaZnO₄ stack. The disorder of so small a cell leaves a built-in field of about 0.4 V/nm in the amorphous In₃GaZn₂O₈, in r²SCAN. It is one model of many possible local structures.", "method": "Plane-wave PAW DFT in our DFT code, with waves that fade out about a cutoff of 510 eV and end at 561, the one k-point (¼, ¼, ¼) and 0.01 eV of Gaussian smearing. The meta-GGA r²SCAN and the screened hybrid HSE06 each relaxed all the atoms, at a fixed lattice. The learned potential PET-MAD, which knows no charge, relaxed 46 starts near this site and proposed 12 forms. Rough neutral single points, and then the relaxed states' orbitals, suggested which charges could be stable with the Fermi level between about -0.3 and 2.5 eV on HSE06's scale below. No charge past ±4 was tried, nor past ±2 in a cell that differs from the clean one only by an O atom or an added H. r²SCAN relaxed the likeliest forms, and some that were built by rule, with the charge +1, 0 or −1. In each charge that it held, it also relaxed any new form among the lowest two that another learned potential found from those forms and 32 or more distortions. That search had two rounds, whose starts and forms are counted together, repeats included. The second had more and other distortions, and handed up to twice as many forms to r²SCAN. HSE06 relaxed the lowest of them and further starts, with the charge +1 or 0. Each charge's lowest state was then solved again, in every functional, with a free spin and a search for lower electronic states. A charge counts only if it stays at the defect. Its periodic images are removed by this study's own solution of Komsa and Pasquarello's model, with a Gaussian charge and a fitted dipole between layers of calculated permittivity, lined up at the far atoms. As a check, HSE06 relaxed each state again in a cell of twice the area, without that search. A layer's band edges are calculated apart, in the same functional on a k-mesh, and lined up by the potential at its inner atoms. They are the bulk material's, and lack a thin layer's confinement, though a monolayer's are those of the lone sheet. A crystal's have r²SCAN's shift from spin–orbit coupling, which nothing else has, and a glass's lie in the tails of its bands. No energy has vibrations or temperature.", "known_errors": "Against 10 measured levels of dangling bonds at Si and SiC under SiO₂, HSE06 was 0.58 eV off on average (28% of the gap). That failed our check, as it did no better between like cases than predicting no change. On Si its +1/0 levels were on average 0.31 eV too low (28%), and its 0/−1 levels 0.13 eV too high (12%). On SiC those of a C adatom over a second-layer C, which may not be the measured centre, were 2.01 eV too high (62%). Against 46 measured levels of main-group defects in bulk crystals, placed in the middle of such stacks' channels, HSE06 gave a value for 43, and was 0.13 eV off on average (7% of the gap). That missed our marks, but beat predicting no change between like cases. Against 24 measured levels of transition metals placed likewise, HSE06 was 0.18 eV off on average (13% of the gap). That passed our check. Against 9 measured levels in insulators, which are less surely assigned, HSE06 gave a value for 7, and was 0.54 eV off on average (8% of the insulator's calculated gap), mostly too low. That missed our marks, but beat predicting no change between like cases. Against 36 measured valence offsets at insulators, HSE06 was 0.73 eV off on average (36% of their size), mostly too low. That missed our marks, but beat predicting no change between like cases. HSE06's isotropic hyperfine couplings were a median of 22% from 9 measured ones. That missed our marks, but beat predicting no change between like cases. A 4×4 k-mesh moved r²SCAN's formation energies of seven defects by up to 0.03 eV (about 1%) in a stack on Si that is 12 Å wide, and a Si vacancy's by 0.18 eV (about 5%) in one of 11 Å. The search for forms had one round unless the method says two, and it can miss a lower one, above all in a glass. After one round, a harder search put some charge over 0.1 eV lower in r²SCAN in 18 of 70 random defects, by 0.55 eV on average (19% of those formation energies) and up to 1.3. After two, a third round did so in 8 of 50 others, by 0.47 eV on average (23% of those formation energies) and up to 1.0. A state with fewer than two unpaired electrons had our DFT code's light search for lower electronic states, and its standard one lowered none of 180 such states. In 139 defects, VASP's r²SCAN levels on the same structures differed by 0.02 eV on average (0.8% of the first layer's HSE06 gap).", "notes": ["None of the other charges that were tried gave HSE06 a deep level in that range. This cell can't show a shallow level."], "conventions": "Edges, levels and orbitals count from each functional's own valence edge of amorphous In₃GaZn₂O₈, where that layer comes nearest to the defect. A formation energy has the Fermi level there, and exchanges atoms with grey Sn and tetragonal In. A solid element has its r²SCAN structure, a dense k-mesh, and no spin unless it's Cr, Mn, Fe, Co or Ni. A hybrid's energy for a metal is a doubtful zero, as the program often warned there of an unstable state, and its search lowered Co and Ni by 0.1 to 0.3 eV an atom. Atoms keep their numbers in the clean stack. The near atoms' places count from the defect's centre, with z across the layers. Each is at its periodic image nearest that, so a bond may cross the cell's edge. An IAO charge is an atom's charge in our DFT code's intrinsic atomic orbitals.", "the_site_in_the_clean_stack_in_HSE06": {"atoms": [{"atom": "In36", "bonds_angstrom": ["O 2.057", "O 2.094", "O 2.188", "O 2.208", "O 2.306"], "iao_charge": 1.18}]}, "band_edges_eV": {"HSE06": {"amorphous In₃GaZn₂O₈": {"valence": 0.0, "conduction": 2.26}, "amorphous HfO₂": {"valence": -0.12, "conduction": 5.43}}, "HISS": {"amorphous In₃GaZn₂O₈": {"valence": 0.0, "conduction": 3.19}, "amorphous HfO₂": {"valence": -0.13, "conduction": 6.22}}, "TASK": {"amorphous In₃GaZn₂O₈": {"valence": 0.0, "conduction": 2.07}, "amorphous HfO₂": {"valence": -0.31, "conduction": 5.01}}, "r²SCAN": {"amorphous In₃GaZn₂O₈": {"valence": 0.0, "conduction": 1.18}, "amorphous HfO₂": {"valence": -0.23, "conduction": 4.22}}}, "lowest held charges as the Fermi level rises through the gap of amorphous In₃GaZn₂O₈": {"HSE06": ["+1"], "HISS": ["+1"], "TASK": ["+1"], "r²SCAN": ["+1"]}, "charge_states": [{"charge": "+1", "formation_energy_eV": {"HSE06": -2.11, "HISS": -2.51, "r²SCAN": -1.15}, "in_HSE06": {"net_spin_moment_mu_B": 0, "atoms": [{"atom": "Sn261", "bonds_angstrom": {"O220": 1.975, "O69": 2.014, "O240": 2.048, "O102": 2.086, "O181": 2.219}, "iao_charge": 1.71}], "new_bonds_angstrom": {"O69–Sn261": 2.01, "O102–Sn261": 2.09, "O181–Sn261": 2.22, "O220–Sn261": 1.98, "O240–Sn261": 2.05}, "largest_move_of_a_host_atom_angstrom": {"within 5 Å": 0.24, "beyond": 0.06}, "included_correction_for_periodic_images_eV": 0.05, "near_atoms_angstrom": {"Sn261": [0.0, 0.0, 0.0], "O220": [-1.12, 0.32, 1.59], "O69": [1.79, 0.66, 0.65], "O240": [0.52, -1.94, 0.4], "O102": [-1.73, -0.16, -1.15], "O181": [0.68, -0.72, -1.99], "O222": [-0.45, 2.49, -0.36], "Zn43": [3.03, 0.45, -0.81], "In13": [-2.09, 1.89, -1.68], "O133": [1.99, 1.71, -2.1], "Zn52": [-3.24, -0.96, -0.02], "Ga7": [0.86, 0.7, -3.27], "In37": [-1.09, -3.28, 0.53], "Ga10": [0.75, 3.07, -1.63], "In25": [1.5, -2.32, 2.28], "Ga18": [-2.92, 1.3, 1.84], "O107": [-0.46, 2.02, -3.1]}}, "change of HSE06's formation energy in a cell of twice the area, eV": -0.03, "higher_forms_without_the_electronic_search": {"r²SCAN": [{"eV_higher": 0.4, "net_spin_moment_mu_B": 0, "new_bonds_angstrom": {"In6–O240": 2.32, "In25–O220": 2.4, "O69–Sn261": 2.03, "O102–Sn261": 2.09, "O181–Sn261": 2.11, "O220–Sn261": 1.95, "O222–Sn261": 2.13}, "broken_bonds_angstrom": {"Ga18–O220": 3.53, "In39–O102": 2.67}}]}}], "charges_tried_and_not_held": {"HSE06": {"0": "an electron lay in the stack's own empty states, wholly or in part"}, "r²SCAN": {"0": "an electron lay in the stack's own empty states, wholly or in part", "−1": "an electron lay in the stack's own empty states, wholly or in part"}}, "agreement_of_the_functionals": {"formation_energies_of_one_sign": "1 of 1"}, "run_times": ["r²SCAN relaxation in our DFT code (260 atoms): 135 s on 16 vCPUs (AMD EPYC).", "search of the defect's forms with the learned potential PET-MAD, 2 runs (260 atoms): 206 to 249 s each on 16 vCPUs (AMD EPYC).", "r²SCAN single point with a search for lower states in our DFT code (260 atoms): 209 s on 32 vCPUs (AMD EPYC).", "r²SCAN rough single points on the proposed forms in our DFT code, 2 runs (260 atoms): 141 to 500 s each on 16 vCPUs (Intel Xeon 6975P-C, Intel Xeon Platinum 8259CL).", "r²SCAN relaxation in our DFT code, 9 runs (260 atoms): 13 to 36 s each on one H100.", "relaxations with a learned potential, and not DFT, 2 runs (260 atoms): 8 to 16 s each on one shared H100.", "r²SCAN single point with a search for lower states in our DFT code (260 atoms): 24 s on one H100.", "HSE06 relaxation in our DFT code (260 atoms): 35 s on one H200.", "HSE06 single point with a search for lower states in our DFT code (260 atoms): 1,199 s on 32 vCPUs (AMD EPYC).", "HSE06 relaxation in our DFT code, 4 runs (260 to 520 atoms): 25 to 72 s each on one H100.", "HSE06 single point with a search for lower states in our DFT code (260 atoms): 65 s on one H100.", "HISS single point with a search for lower states in our DFT code (260 atoms): 89 s on one H100.", "HISS single point with a search for lower states in our DFT code (260 atoms): 1,479 s on 32 vCPUs (AMD EPYC).", "TASK single point with a search for lower states in our DFT code (260 atoms): 23 s on one H100.", "TASK single point with a search for lower states in our DFT code (260 atoms): 177 s on 32 vCPUs (AMD EPYC)."]}